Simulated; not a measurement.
{"formula": "Mo3Sn", "space_group": "Pm-3n", "property": "surface energy and work function", "of": {"face": "(1 1 0)", "terminations": ["Sn, with Mo at 0.90 Å beneath it as cut", "Mo, with Mo at 0.90 Å and Mo at 1.80 Å beneath it as cut"]}, "method": {"name": "r²SCAN on a slab", "program": "dft", "known_error": "In our r²SCAN tests, work functions were 0.2 eV too low on average and up to 0.7 (37 faces of 16 crystals), and five elements' mean surface energies within 21% of measurement; compounds' are untested."}, "notes": ["The surface stress is rough: in our test on one face of a metal, it went from 0.8 to 1.9 N/m with the mesh and the thickness.", "The slab's two sides differ, so its energy and stress are their means, and any pair of numbers is in the order of the terminations.", "The slab is bare and stoichiometric. A learned potential (PET-OMat) chose its cut and starting positions, from which r²SCAN relaxed it, with its middle held. A reconstruction may have been missed, and no other thickness was tried.", "The values leave out spin–orbit coupling.", "The remaining notes are on the crystal's structure and ground state.", "r²SCAN puts grey tin, the reference for Sn, about 0.1 eV per atom too far below white tin, the metal (against the real difference in Mehl et al., arXiv:2010.07168). So a metal's formation energy can be about 0.1 eV too high for each Sn atom, as our fit to measured intermetallics also finds, with a wide scatter. That changes its energy above the hull only where elemental Sn is a competing phase."], "structure": {"cell": {"a": 5.093}, "sites": [["Mo", "6c", 0.25, 0, 0.5], ["Sn", "2a", 0, 0, 0]], "relaxed_in": "r²SCAN", "starting_structure": "a calculated one from the Materials Project", "slab": {"atoms": 24, "thickness_A": 10.8, "surface_cell": {"a": 5.09, "b": 7.2, "gamma": 90.0}}}, "values": {"mean_surface_energy_J_per_m2": 2.48, "work_function_eV": [4.48, 3.96], "mean_tensile_surface_stress_averaged_over_directions_N_per_m": 4.6, "outer_atoms_move_out_from_slab_middle_A": [{"Sn": 0.04}, {"Mo": -0.14}]}, "ground_state": {"method": "r²SCAN", "program": "dft", "energy_above_hull_meV_per_atom": 55, "magnetic_order": "none"}, "notes_on_the_results": {"notes": ["The cut breaks 32.7 Mo–Sn (2.85 Å) and 27.3 Mo–Mo (2.55 to 3.12 Å) bonds per nm², for the two new faces together.", "Another cut of this face gives 2.35 J/m²."]}, "run_times": {"this_property": ["The learned potential PET-OMat, first guess at the structure, which DFT may not use (8 atoms): 6 s on 4 vCPUs (Intel Xeon).", "The learned potential PET-OMat, screening and relaxations of candidate slabs, 3 runs (at most 112 atoms): from 35 s (1 face) to 2.3 min (8 faces) on 16 vCPUs, summing to 3.5 min.", "r²SCAN relaxation in a fixed cell, 7 runs (cell with vacuum): from 2.0 min (24 atoms, 40 k-points, 6 steps) to 28 min (64 atoms, 15 k-points, 8 steps) on 16 vCPUs, summing to 56 min.", "r²SCAN single point, 9 runs: from 17 s (16 atoms, 832 k-points) to 16 min (64 atoms, 40 k-points, cell with vacuum) on 16 vCPUs, summing to 29 min.", "r²SCAN single point, 3 runs (8 atoms): from 28 s (1,573 k-points) to 75 s (1,584 k-points) on 4 vCPUs (Intel Xeon), summing to 2.9 min.", "Together these used 24 vCPU-hours.", "These runs were for 7 cuts of its faces together."]}}